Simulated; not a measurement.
{"formula": "C10H8N4S", "space_group": "P3_221", "property": "relaxed structure and formation energy", "method": {"name": "r²SCAN+rVV10", "program": "dft", "known_error": "On molecular and organic crystals with hydrogen in our tests, none with a Hubbard U, it put 14 formation energies 0.1 eV per atom below their measured enthalpies, and made volumes 5% too small, on average. Its competing phases and elements may have used any of our builds. Put on one zero, their energies agreed within 0.13 meV per atom in nine of ten, but about one magnetic run in fifty ended in another state."}, "notes": ["The hull is built from a list of measured and predicted phases of these elements, in the same method. Most of those were relaxed by a learned potential and then loosely by DFT, which in a few left the potential's cell as it was.", "The formation energy leaves out zero-point energy, which matters with so much hydrogen.", "The cohesive energy is relative to free atoms, and not to free molecules.", "An organic compound can lie far above the hull and still keep, since its bonds change only over high barriers.", "The groups are judged by their atoms' distances, and leave out bonds to metals.", "A label such as C1 counts that element's sites, in the structure's order.", "The formation energy is relative to graphite, H₂ molecules, N₂ molecules and orthorhombic S₈.", "Our list of phases has no other structure of this formula, so none was compared.", "In a crystal of molecules, the gap in r²SCAN+rVV10 was typically 35 to 45% narrower than by G₀W₀ in our tests."], "structure": {"cell": {"a": 7.057, "c": 16.464}, "sites": [["C", "6c", 0.0492, 0.1368, 0.6115], ["C", "6c", 0.0788, 0.8408, 0.3652], ["C", "6c", 0.1535, 0.6622, 0.4803], ["C", "6c", 0.2067, 0.6019, 0.7607], ["C", "6c", 0.3314, 0.6898, 0.3665], ["H", "6c", 0.0402, 0.6746, 0.5211], ["H", "6c", 0.0351, 0.4811, 0.7583], ["H", "6c", 0.1484, 0.2609, 0.5674], ["H", "6c", 0.278, 0.6527, 0.9697], ["N", "6c", 0.1738, 0.7256, 0.401], ["N", "6c", 0.2857, 0.5872, 0.498], ["S", "3a", 0.1474, 0, "2/3"]], "relaxed_in": "r²SCAN+rVV10", "before_relaxation": {"source": "a measured one from the Crystallography Open Database", "space_group": "P3_221", "cell": {"a": 7.314, "c": 16.496}, "sites": [["C", "6c", 0.0276, 0.1345, 0.6127], ["C", "6c", 0.0778, 0.8275, 0.3648], ["C", "6c", 0.1443, 0.6444, 0.4776], ["C", "6c", 0.2116, 0.6234, 0.7583], ["C", "6c", 0.3178, 0.6768, 0.366], ["H", "6c", 0.0521, 0.6519, 0.5145], ["H", "6c", 0.0699, 0.5223, 0.7522], ["H", "6c", 0.1037, 0.234, 0.573], ["H", "6c", 0.293, 0.6619, 0.9799], ["N", "6c", 0.1678, 0.713, 0.3999], ["N", "6c", 0.2661, 0.5668, 0.4947], ["S", "3a", 0.1216, 0, "2/3"]]}}, "values": {"formation_energy_eV_per_atom": 0.076, "energy_above_hull_meV_per_atom": 264, "cohesive_energy_eV_per_atom": 5.06, "band_gap_eV": 4.02, "gap_is_direct": true, "least_direct_gap_eV": 4.02, "density_g_per_cm3": 1.52, "volume_Å3_per_atom": 10.29, "magnetic_order": "none", "covalent_groups_of_non_metals_per_formula_unit": {"C10H8N4S": 1}, "dimensions_of_bonding": 0, "is_polar": false, "nearest_neighbours_Å": {"C–H": 1.08, "C–N": 1.31, "C–C": 1.37, "C–S": 1.7}, "neighbours": {"C1": "1 H at 1.08 Å, 1 C at 1.37 Å and 1 S at 1.70 Å (C–C–S 111°)", "C2": "2 C at 1.37 and 1.42 Å and 1 N at 1.41 Å", "C3": "1 H at 1.08 Å and 2 N at 1.31 and 1.36 Å (N–C–N 111°)", "C4 and C5": "1 H at 1.08 Å, 1 C at 1.37 Å and 1 N at 1.38 Å (C–C–N 105 to 110°)", "H1, H2, H3 and H4": "1 C at 1.08 Å", "N1": "3 C (1 at 1.36, 1 at 1.38 and 1 at 1.41 Å)", "N2": "2 C at 1.31 and 1.38 Å (106° apart)", "S": "2 C at 1.70 Å (93° apart)"}, "lowest_mixture_of_other_formulas": [{"formula": "C", "share_of_atoms": 0.377}, {"formula": "C3H6N6", "space_group": "P2_1/c", "share_of_atoms": 0.29, "formation_energy_eV_per_atom": -0.23}, {"formula": "(NH4)2S", "space_group": "Fm-3m", "share_of_atoms": 0.279, "formation_energy_eV_per_atom": -0.377, "structure_is_from": "OQMD"}, {"formula": "(NH4)2S5", "space_group": "P2_1/c", "share_of_atoms": 0.054, "formation_energy_eV_per_atom": -0.3, "structure_is_from": "the Materials Project"}], "energy_above_that_mixture_meV_per_atom": 264}, "measured": ["Measured at 291 K: a = 7.314 Å and c = 16.496 Å (Fu et al., CrystEngComm, 2011; COD 7215392). The relaxed volume is 7.1% smaller. In the measured cell, the relaxed fractional coordinates put every atom but H within 0.19 Å of its measured place, and every H within 0.30 Å. A measured place of H is often rough, above all where it was found with X-rays, which hardly see H and put it too near the atom that it is bonded to."], "notes_on_the_results": {"notes": ["DFT reaches this structure both by itself and after a learned potential has taken the relaxation's first steps. No distortion of lower symmetry was looked for, except any that an order of spins or orbitals brings, so the crystal may be unstable against one.", "Its volume ends 7% smaller than in the measured structure from which it began. The calculation leaves out thermal and zero-point expansion.", "The strongest bonds, judged by their lengths, form separate C₁₀H₈N₄S groups, and the shortest contact between those is H–H at 2.19 Å. Between atoms other than H it is C–N at 3.33 Å.", "No moments survive from a start with parallel spins.", "The band gap is direct, at A. The valence bands are as high at Γ, to within 0.01 eV. The conduction bands are as low at a point near k = (0.17, 0.06, 0.5), to within 0.01 eV. Here k is in the reciprocal axes of the conventional cell."]}, "run_times": {"relaxation_and_ground_state": ["The learned potential PET-MAD, first guess at the structure, which DFT may not use (69 atoms): 35 s on 4 vCPUs (AMD EPYC).", "r²SCAN+rVV10 single point, 2 runs (69 atoms, spin-polarised): 27 s (18 k-points) and 35 s (36 k-points) on 16 vCPUs (Intel Xeon).", "r²SCAN+rVV10 relaxation, 3 runs (69 atoms): from 22 s (81 k-points, 2 steps) to 50 s (18 k-points, 13 steps) on 16 vCPUs (Intel Xeon), summing to 1.9 min.", "r²SCAN+rVV10 single point with band energies, 2 runs (69 atoms, 36 k-points): 20 s (bands at 24 k-points) and 22 s (bands at 15 k-points) on 16 vCPUs.", "Together these used 61 vCPU-minutes."]}}